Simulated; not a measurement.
{"formula": "RbCaZnCl5", "space_group": "C2/c", "property": "electric field gradients and quadrupole couplings", "method": {"name": "r²SCAN+rVV10", "program": "dft", "known_error": "In our tests on 74 crystals, 83 quadrupole couplings of various elements lay typically 10% from the measured ones, and within 25% four times in five, though small ones can be far off."}, "notes": ["The gradients are for atoms at rest. Vzz is the tensor's principal value of largest size. A coupling is the size of eQVzz/h, for the isotope's tabulated quadrupole moment Q (Stone, IAEA, INDC(NDS)-0833, 2021). A site's number counts its element's sites in the structure's order.", "The remaining notes are on the crystal's structure and ground state.", "The gap of a halide in r²SCAN+rVV10 is typically 25 to 35% too narrow, by our tests."], "structure": {"cell": {"a": 8.867, "b": 11.939, "c": 9.561, "beta": 113.05}, "sites": [["Rb", "4e", 0, 0.3499, 0.25], ["Ca", "4a", 0, 0, 0], ["Zn", "4e", 0, 0.686, 0.25], ["Cl", "4e", 0, 0.0869, 0.25], ["Cl", "8f", 0.1157, 0.2094, 0.6209], ["Cl", "8f", 0.1808, 0.4244, 0.9357]], "relaxed_in": "r²SCAN+rVV10", "starting_structure": "a calculated one from the Alexandria database"}, "values": {"sites": {"Rb": {"Vzz_1e21_V_per_m2": 4.57, "asymmetry": 0.33, "isotope": "87Rb", "quadrupole_coupling_size_MHz": 14.7, "highest_NQR_line_MHz": 7.51}, "Ca": {"Vzz_1e21_V_per_m2": -3.27, "asymmetry": 0.26, "isotope": "43Ca", "quadrupole_coupling_size_MHz": 3.23, "highest_NQR_line_MHz": 0.687}, "Zn": {"Vzz_1e21_V_per_m2": -1.32, "asymmetry": 0.72, "isotope": "67Zn", "quadrupole_coupling_size_MHz": 3.9, "highest_NQR_line_MHz": 1.08}, "Cl1": {"Vzz_1e21_V_per_m2": 2.58, "asymmetry": 0.64, "Vzz_axis": "along c", "isotope": "35Cl", "quadrupole_coupling_size_MHz": 5.09, "highest_NQR_line_MHz": 2.72}, "Cl2": {"Vzz_1e21_V_per_m2": 10.4, "asymmetry": 0.22, "Vzz_axis": "towards a neighbouring Zn", "isotope": "35Cl", "quadrupole_coupling_size_MHz": 20.5, "highest_NQR_line_MHz": 10.3}, "Cl3": {"Vzz_1e21_V_per_m2": 10.5, "asymmetry": 0.14, "Vzz_axis": "towards a neighbouring Zn", "isotope": "35Cl", "quadrupole_coupling_size_MHz": 20.8, "highest_NQR_line_MHz": 10.4}}}, "ground_state": {"method": "r²SCAN+rVV10", "program": "dft", "energy_above_hull_meV_per_atom": 17, "magnetic_order": "none"}, "notes_on_the_results": {"notes": ["By Löwdin's projections, Cl1's p orbital along the axis of Vzz holds 1.82 electrons, and the two across it 1.89 each on average; Cl2's p orbital along the axis of Vzz holds 1.80 electrons, and the two across it 1.93 each on average; Cl3's p orbital along the axis of Vzz holds 1.80 electrons, and the two across it 1.93 each on average. These counts move charge from anions to cations, so they compare only between sites with like neighbours, and to about 0.03 electron. In our tests an imbalance of under 0.2 electron followed the gradient poorly."]}, "run_times": {"this_property": ["r²SCAN+rVV10 single point with electric field gradients (16 atoms, 100 k-points): 11 s on 16 vCPUs (Intel Xeon).", "r²SCAN+rVV10 single point (16 atoms, 100 k-points): 29 s on 16 vCPUs (Intel Xeon).", "Together these used 11 vCPU-minutes."]}}